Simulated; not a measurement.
{"formula": "Ba2SnSbS5", "space_group": "Cmc2_1", "property": "phonon spectrum", "method": {"name": "harmonic phonons by finite displacements in r²SCAN+rVV10", "program": "Our DFT code for the forces and phonopy 4.13 for the interpolation, with our own scripts for the force constants and sums", "known_error": "In our tests of r²SCAN, 11 of 136 crystals with a measured structure had an imaginary mode, and in 7 crystals whose lowest mode was at 20i to 73i cm⁻¹, VASP's lay within 9 cm⁻¹ of it."}, "notes": ["The force constants are from frozen waves at 6 distinct wavevectors, on a superlattice that is at least 8 Å across.", "The electrons are smeared by 0.15 eV, which weakens any anomaly that comes from the Fermi surface.", "The zone's boundary is listed only where a wave doubles the cell.", "In a metal an imaginary mode can depend on the functional: in our test on a compound without moments, one of about 70i cm⁻¹ in r²SCAN was a real 75 in PBEsol.", "The k-points can move a metal's low modes far: in our tests a denser mesh raised one by half in one metal, and made a large imaginary one real in another.", "The dispersion's lines are in the reciprocal axes of the conventional cell, and run from Γ up to the wave that doubles the primitive cell. A point with * is interpolated, which is least sure for the lowest branches, and can make a real mode imaginary. On a superlattice under 10 Å across, a low mode with * can be off by half or more, as one was in our test of HfVGe.", "A negative frequency is an imaginary one.", "Wavevectors q are in the reciprocal axes of the conventional cell. After ≡ comes the shortest equivalent one.", "The values leave out spin–orbit coupling."], "caution": "Some of these results are doubtful; see the notes after them.", "structure": {"cell": {"a": 4.486, "b": 17.929, "c": 12.176}, "sites": [["Ba", "4a", 0, 0.1144, 0], ["Ba", "4a", 0, 0.1277, 0.3821], ["Sn", "4a", 0, 0.4434, 0.237], ["Sb", "4a", 0, 0.2185, 0.6651], ["S", "4a", 0, 0.0365, 0.6538], ["S", "4a", 0, 0.2869, 0.0314], ["S", "4a", 0, 0.3143, 0.3223], ["S", "4a", 0, 0.3535, 0.6884], ["S", "4a", 0, 0.4967, 0.9174]], "relaxed_in": "r²SCAN+rVV10", "starting_structure": "a calculated one from the Alexandria database"}, "values": {"has_imaginary_modes": true, "most_imaginary_frequency_cm-1": -126, "most_imaginary_at": "q = (1/2, 1/2, 0)", "highest_frequency_cm-1": 332, "optical_frequencies_at_gamma_cm-1": [-100, -88, 37, 48, 50, 56, 63, 66, 67, 68, 72, 74, 77, 82, 85, 85, 86, 87, 89, 96, 102, 112, 114, 134, 140, 146, 147, 148, 158, 165, 170, 171, 177, 180, 180, 193, 198, 203, 218, 225, 233, 237, 245, 264, 266, 297, 297, 312, 314, 322, 330], "frequencies_at_zone_boundary_cm-1": {"q = (1/2, 1/2, 0)": [-126, -110, -106, -79, 46, 52, 54, 59, 65, 66, 70, 72, 72, 73, 75, 76, 84, 85, 91, 95, 97, 102, 106, 111, 113, 118, 127, 129, 140, 141, 150, 150, 167, 168, 172, 173, 175, 175, 181, 187, 199, 204, 209, 210, 211, 214, 250, 250, 267, 270, 313, 313, 317, 322], "q = (1/2, 1/2, 1/2)": [-113, -113, -98, -98, 51, 51, 56, 56, 64, 64, 69, 69, 73, 73, 78, 78, 86, 86, 89, 89, 102, 102, 107, 107, 119, 119, 124, 124, 140, 140, 150, 150, 168, 168, 172, 172, 177, 177, 183, 183, 202, 202, 210, 210, 212, 212, 250, 250, 268, 268, 313, 313, 319, 319], "q = (1, 0, 0) ≡ (0, 1, 0)": [-101, -87, 30, 38, 42, 42, 42, 48, 50, 58, 58, 67, 72, 73, 74, 74, 76, 81, 86, 91, 93, 94, 95, 95, 110, 112, 134, 138, 148, 153, 154, 157, 166, 167, 171, 171, 179, 180, 199, 205, 207, 220, 223, 233, 238, 246, 263, 270, 297, 297, 316, 319, 327, 331], "q = (1, 0, 1/2) ≡ (0, 1, 1/2)": [-94, -94, 33, 33, 46, 46, 48, 48, 56, 56, 63, 63, 66, 66, 77, 77, 77, 77, 84, 84, 93, 93, 97, 97, 112, 112, 137, 137, 153, 153, 154, 154, 167, 167, 171, 171, 180, 180, 202, 202, 213, 213, 226, 226, 244, 244, 267, 267, 297, 297, 318, 318, 329, 329], "q = (0, 0, 1/2)": [-94, -94, 25, 25, 35, 35, 43, 43, 55, 55, 65, 65, 70, 70, 76, 76, 77, 77, 88, 88, 90, 90, 100, 100, 114, 114, 137, 137, 148, 148, 153, 153, 171, 171, 173, 173, 180, 180, 197, 197, 209, 209, 230, 230, 242, 242, 265, 265, 297, 297, 314, 314, 326, 326]}, "dispersion_cm-1": {"(ζ, 0, 0)": {"ζ = 0": [-100, -88, 0, 0, 0, 37, 48, 50, 56, 63, 66, 67, 68, 72, 73, 77, 82, 85, 85, 87, 87, 89, 96, 102, 112, 114, 134, 140, 146, 147, 148, 158, 165, 170, 171, 177, 179, 180, 193, 198, 203, 218, 225, 233, 237, 245, 264, 266, 297, 297, 312, 314, 322, 330], "ζ = 1/2*": [-126, -111, -104, -79, 45, 50, 54, 59, 64, 66, 71, 71, 72, 73, 76, 76, 83, 87, 90, 93, 98, 103, 106, 112, 112, 119, 124, 131, 141, 141, 150, 150, 166, 170, 172, 173, 175, 176, 182, 185, 200, 204, 209, 211, 211, 214, 249, 250, 267, 269, 313, 313, 317, 322], "ζ = 1": [-101, -87, 30, 38, 42, 42, 42, 48, 50, 58, 58, 67, 72, 73, 74, 74, 76, 81, 86, 91, 93, 94, 95, 95, 110, 112, 134, 138, 148, 153, 154, 157, 166, 167, 171, 171, 179, 180, 199, 205, 207, 220, 223, 233, 238, 246, 263, 270, 297, 297, 316, 319, 327, 331]}, "(0, ζ, 0)": {"ζ = 0": [-100, -88, 0, 0, 0, 37, 48, 50, 56, 63, 66, 67, 68, 72, 73, 77, 82, 85, 85, 87, 87, 89, 96, 102, 112, 114, 134, 140, 146, 147, 148, 158, 165, 170, 171, 177, 179, 180, 193, 198, 203, 218, 225, 233, 237, 245, 264, 266, 297, 297, 312, 314, 322, 330], "ζ = 1/2*": [-100, -87, 18, 22, 32, 41, 44, 50, 55, 60, 61, 66, 71, 72, 73, 77, 80, 83, 87, 88, 89, 91, 95, 99, 111, 113, 133, 140, 147, 149, 152, 157, 165, 171, 171, 172, 179, 180, 196, 201, 205, 219, 225, 232, 237, 246, 264, 268, 297, 297, 314, 318, 323, 331], "ζ = 1": [-101, -87, 30, 38, 42, 42, 42, 48, 50, 58, 58, 67, 72, 73, 74, 74, 76, 81, 86, 91, 93, 94, 95, 95, 110, 112, 134, 138, 148, 153, 154, 157, 166, 167, 171, 171, 179, 180, 199, 205, 207, 220, 223, 233, 238, 246, 263, 270, 297, 297, 316, 319, 327, 331]}, "(0, 0, ζ)": {"ζ = 0": [-100, -88, 0, 0, 0, 37, 48, 50, 56, 63, 66, 67, 68, 72, 73, 77, 82, 85, 85, 87, 87, 89, 96, 102, 112, 114, 134, 140, 146, 147, 148, 158, 165, 170, 171, 177, 179, 180, 193, 198, 203, 218, 225, 233, 237, 245, 264, 266, 297, 297, 312, 314, 322, 330], "ζ = 1/4*": [-98, -89, 13, 18, 22, 35, 49, 49, 52, 58, 65, 68, 71, 72, 74, 76, 77, 79, 87, 87, 89, 94, 95, 102, 113, 114, 135, 139, 147, 148, 149, 156, 167, 170, 171, 177, 180, 180, 194, 198, 204, 215, 227, 232, 238, 244, 264, 266, 297, 297, 313, 314, 323, 329], "ζ = 1/2": [-94, -94, 25, 25, 35, 35, 43, 43, 55, 55, 65, 65, 70, 70, 76, 76, 77, 77, 88, 88, 90, 90, 100, 100, 114, 114, 137, 137, 148, 148, 153, 153, 171, 171, 173, 173, 180, 180, 197, 197, 209, 209, 230, 230, 242, 242, 265, 265, 297, 297, 314, 314, 326, 326]}}, "density_of_states": {"bin_width_cm-1": 20, "percent_of_modes": [1, 2, 7, 13, 11, 7, 5, 7, 9, 6, 8, 3, 3, 4, 1, 4, 3], "percent_imaginary": 5.9}, "mean_frequency_cm-1": null, "zero_point_energy_meV_per_atom": null, "vibrational_entropy_J_per_K_mol_atoms": null, "isochoric_heat_capacity_J_per_K_mol_atoms": null}, "ground_state": {"method": "r²SCAN+rVV10", "program": "our DFT code", "energy_above_hull_meV_per_atom": 58, "magnetic_order": "none"}, "notes_on_the_results": {"notes": ["The imaginary modes weren't calculated again with more k-points, although too few can make one where the bands are steep.", "There are imaginary modes at 6 of the 6 wavevectors that were calculated. The lowest calculated mode is 126i cm⁻¹ at q = (1/2, 1/2, 0). It has 87% of its kinetic energy on S, and moves the atoms mostly along a. S moves furthest. So the crystal, as calculated, would distort at 0 K, unless zero-point motion prevents it. Heat can make such a structure stable, which harmonic phonons can't show.", "The sums over the modes don't count as values, since they need every mode to be real. With every imaginary mode, which is 5.9% of all, taken as a real one of the same size, the sums over the zone give a mean frequency of 146 cm⁻¹, a zero-point energy of 27.1 meV per atom, and at 298 K an entropy of 38.9 and a heat capacity of 23.7 J/(K·mol of atoms). The lowest gap in the spectrum runs from 297 to 312 cm⁻¹."]}, "run_times": {"this_property": ["Our DFT code, r²SCAN+rVV10 single point, 145 runs: from 11 s (18 atoms, 96 k-points) to 2.2 min (36 atoms, 48 k-points) on 16 vCPUs, summing to 2.2 h.", "phonopy, phonon spectrum and thermal properties from given force constants (18 atoms): 2 s on 4 vCPUs (Intel Xeon).", "phonopy, phonon density of states from given force constants (18 atoms): 2 s on 4 vCPUs (Intel Xeon).", "phonopy, phonon dispersion from given force constants (18 atoms): 2 s on 4 vCPUs (Intel Xeon).", "Together these used 36 vCPU-hours."]}}